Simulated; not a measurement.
{"film": "amorphous Ga–Zn oxide (Ga:Zn = 1:1)", "defect": "one added O", "series": "Added O atoms in amorphous Ga–Zn oxide (Ga:Zn = 1:1), from site to site", "method": "Plane-wave PAW DFT in our DFT code, at the one k-point (¼, ¼, ¼) and at the film's own fixed lattice. r²SCAN found the structures, with the middle of a smooth cutoff at 330 eV in the searches and then at 540 eV. HSE06, DD-PBE0 and HISS are single points at those structures, at 510 eV. DD-PBE0 has 1/ε∞ = 0.306 of exact exchange, by the film's calculated ε∞, and HISS is a double range-separated hybrid. An even number of electrons was relaxed without spin, and then tested for a lower magnetic state in r²SCAN, but in the hybrids only at a peroxide's saddles with a narrow gap. \"HSE06, relaxed\" is no single point, but has each structure converged again in HSE06. At each charge DFT relaxed starting structures about the site. Where a first round of those gave a form of the wanted sort, with an even number of electrons, a learned potential proposed more. The lowest form of that sort was taken, which needn't be the lowest in the cell. Where hops were searched, it then settled, step by step, into any lower minimum that it reaches with its charge kept, either over less than 0.2 eV or, if that minimum is no hop away, by a way no higher than its lowest hop. The film wasn't annealed about it. At −2 the added O is an oxide ion like the rest, and is taken to be the one that is left over when all O are matched to the perfect film's sites by the least movement. At 0 two O are bonded, as a peroxide. The first starts lay within about 3.5 Å of the chosen O, and were followed wherever they relaxed to. The charge −1, which has one hole within 4.2 Å of the added O, was searched from their forms. A single hole counts as trapped if two atoms have at least 0.45 of its spin in r²SCAN, by Hirshfeld's moments. r²SCAN tends to spread a hole, and to distort the film too little about it. It may find none where a hybrid would, and the hybrids' single points may bind one too weakly. That, or a missed form, would make the correlation energy U too low. So a hole was also relaxed in HSE06 directly, with the metals pushed back from one O near the defect, and the spin set there. It began from r²SCAN's lowest minimum, or from the form with no hole, and r²SCAN's starts may include its result. In \"HSE06, relaxed\", levels and comparisons between sites take the lower of the two forms, unless that hole went over 4.2 Å away. Where it's over 0.1 eV the lower, those comparisons leave out the other methods' values that involve this charge, as a film's means always do. They leave out those values in every method where HSE06's hole didn't stay at the defect, and r²SCAN's lies over 0.2 eV above one that spread or went elsewhere. A formation energy has the Fermi level at the same method's conduction edge, counts O from ½O₂ at rest, and has Kumagai and Oba's correction for a charge's images. A level (q/q′) is the Fermi level at which those charges' lowest forms tie. Unless they say otherwise, levels are counted from the same method's conduction edge in the perfect cell, with its atoms at rest, so a positive one is in the band. The valence edge is that cell's highest filled level, and a level under it means that the holes would rather be in the band. Two charges' forms may lie at different places, and what is calculated from both then includes the energy of that move. The edges are from a 2×2×2 mesh through Γ. Electrons that spread over more than a quarter of the atoms are the band's, and give no value. Atoms' charges and spins, lengths and harmonic wavenumbers are r²SCAN's, the last with all but the defect's own atoms held. A free energy adds the ideal gases, those atoms' modes and an O₂'s spin states, less the chosen O's three modes for each O of the film that those atoms include or replace, and no other change in the film's vibrations or edges. To see whether the glass itself had relaxed, each of r²SCAN's forms was undone and relaxed, which can miss a gain. A form one hop away wasn't, and may include one. It's the end of a hop that was recorded, and others may end lower. In, Ga and Zn count as bonded to O, F or N within 2.65, 2.35 and 2.5 Å, and to Cl within 0.35 more. Two anions are bonded within 2.1 Å, or 2.3 with Cl. A metal's count of O leaves out an added O₂. Its bond to O is broken or made if it passes that length by 0.15 Å on both sides. Coordinates are in Å from the middle of the defect's anions, or from the O that has most of a lone hole, as are a form's distances to the chosen site and to other forms. The film's change leaves out any atom that is added or taken out, with its bonds.", "film's_making": "The film is modelled by 8 cubic, periodic and stoichiometric cells of 162 atoms, with no surface and no hydrogen of their own. A learned potential cooled each from a melt, at 10 K/ps from 1,900 to 700 K, at no pressure. r²SCAN relaxed the cells to zero pressure, though a cube keeps a shear stress of about 1 GPa, and aged them: it put a vacancy (neutral, and +2) or a proton at each O, or a hydride beside each metal atom, relaxed, undid that and relaxed again, and kept any form that was over 0.04 eV lower with no O–O or metal–metal bond. A wider search can still find lower ones. A sputtered or ALD film isn't made so, and its structure may differ.", "known_errors": "At 30 sites of ten such defects in three compositions, r²SCAN's search was repeated with up to twice the starts and other random shakes. Of their 55 forms, 51 kept their energy within 0.05 eV. The other four differed by 0.3 to 0.5 eV (20 to 35% of r²SCAN's mean gap), two each way, so a search can miss a lower form. In cells four times as large, relaxed again in r²SCAN at the lower cutoff and with no new search, 55 formation energies moved by 0.13 eV, and 39 levels by 0.12 (root mean squares; both about 9% of that gap). Those of charged added O, of two holes and of two trapped electrons moved by up to 0.5. At the same structures, 16 r²SCAN levels differed in VASP by 0.04 eV, and 47 formation energies by 0.08 (root mean squares; 3 and 6% of that gap). From each method's conduction edge, 27 two-electron levels of added O, and of N, F or Cl in an O's place, lay on average 0.60 eV higher in r²SCAN than in the RPA with G₀W₀'s edge, and 0.42 higher in HSE06 (20 and 14% of G₀W₀'s gap). DD-PBE0's and HISS's differed from the RPA's by 2 and 4% of it (root mean squares).", "lab_check": "No energy or level of this defect in an amorphous film was compared with a measurement, so those and their trends with composition are unchecked. We found no sound measured energy of a peroxide of In, Ga or Zn. In crystals, the enthalpies of making Li₂O₂, SrO₂ and BaO₂ from their metals' oxides and O₂ were compared with measured ones, at 298 K and with r²SCAN's harmonic modes. HSE06's were too high by 0.29 eV for each added O (a root mean square; 49% of their size), which misses our bar of 0.2 eV, DD-PBE0's by 49%, HISS's by 41% and r²SCAN's by 27%. HSE06's changes between metals were off by 17% of the measured changes, within our bar of 50%. HSE06's gap of amorphous InGaZnO₄ is 21% under measured ones, and DD-PBE0's and HISS's are 8 to 9% over.", "cell": {"atoms": "Ga36 Zn36 O90", "side_Å": 12.7, "film's_density_g/cm³": 5.17}, "site": "cell 5, site 101, an O that was chosen at random, apart from its cell's others", "cell's_gap_eV": {"r²SCAN": 1.92, "HSE06": 3.17, "DD-PBE0": 4.44, "HISS": 4.1, "HSE06, relaxed": 3.19}, "calculated_static_permittivity_in_the_correction": 10.8, "charges": [{"charge": "0", "starting_structures": "42", "it_is": "a peroxide ion", "bonds": ["O–O at 1.495 Å"], "its_anions": [{"atom": "O", "its_metals_(and_how_many_O_each_has)": "Zn at 2.02 Å (4 O), Ga at 2.04 Å (5 O), Zn at 2.25 Å (5 O)", "Bader_charge_e": -0.73}, {"atom": "O", "its_metals_(and_how_many_O_each_has)": "Zn at 1.99 Å (4 O), Zn at 2.02 Å (5 O)", "Bader_charge_e": -0.72}], "from_the_chosen_site_Å": 2.77, "film's_change": {"furthest_move": "O by 0.82 Å", "move_over_0.5_Å": "2 O", "bonds_broken": "2 Zn–O", "bonds_made": "1 Ga–O and 1 Zn–O"}, "atoms_within_3.5_Å_xyz": "O -0.51 0.54 0.08; O 0.51 -0.54 -0.08; Zn 0.23 0.07 -1.99; Ga -2.07 -0.03 1.27; Zn 2.43 -0.15 0.28; Ga -0.90 -2.30 -0.79; Zn -0.42 2.52 0.49; O -2.27 -1.60 0.24; O -0.88 -0.87 2.54; O -1.05 -1.31 -2.35; O -2.43 1.81 0.66; O 0.59 -3.19 -0.33; O 2.83 1.59 -0.64; O 0.33 2.51 2.22; O 0.98 1.47 -2.94", "its_own_atoms'_wavenumbers_cm⁻¹": [846, 474, 378, 346, 285, 259], "formation_energy_eV": {"r²SCAN": 0.77, "HSE06": 0.97, "DD-PBE0": 0.95, "HISS": 0.91, "HSE06, relaxed": 0.95}, "to_add_for_a_free_energy_eV": {"against": "0.2 bar of O₂"}}, {"charge": "−1", "starting_structures": "9", "its_anions": [{"atom": "O", "its_metals_(and_how_many_O_each_has)": "Ga at 1.96 Å (5 O), Zn at 1.99 Å (5 O), Zn at 2.21 Å (5 O), Zn at 2.24 Å (5 O)", "Bader_charge_e": -1.09, "spin": 0.37}], "atoms_with_at_least_0.1_of_the_hole's_spin": [{"atom": "O", "its_metals_(and_how_many_O_each_has)": "Zn at 1.90 Å (6 O), Zn at 1.93 Å (5 O), Ga at 1.94 Å (5 O)", "Bader_charge_e": -1.03, "spin": 0.44, "is_the_defect's_own_atom": false}, {"atom": "O", "its_metals_(and_how_many_O_each_has)": "Ga at 1.96 Å (5 O), Zn at 1.99 Å (5 O), Zn at 2.21 Å (5 O), Zn at 2.24 Å (5 O)", "Bader_charge_e": -1.09, "spin": 0.37, "from_the_first_Å": 2.29, "is_the_defect's_own_atom": true}], "from_the_chosen_site_Å": 5.96, "film's_change": {"furthest_move": "O by 0.99 Å", "move_over_0.5_Å": "3 O", "bonds_broken": "1 Zn–O", "bonds_made": "3 Zn–O"}, "atoms_within_3.5_Å_xyz": "O 0.00 0.00 0.00; Ga -0.02 -1.32 1.45; Zn 1.94 0.35 0.22; Zn -1.92 0.95 0.54; Zn 0.15 0.13 -2.23; O -0.95 0.26 2.07; O 1.63 -1.98 0.53; O 1.27 1.66 -1.72; Ga 0.37 2.83 -0.66; O -1.47 2.53 -0.87; O -0.57 -2.75 -1.18; O -1.76 -0.02 -2.51; Zn -2.23 -1.59 -1.42; Ga 1.21 -2.56 -1.27; O 1.63 -1.15 -2.40; O 0.76 2.80 1.15; Zn 0.30 1.54 2.71; O -3.16 -0.33 -0.20; O -1.45 -2.44 1.45; O 2.30 0.77 2.15", "formation_energy_eV": {"r²SCAN": -0.31, "HSE06": -0.1, "DD-PBE0": -0.6, "HISS": -0.37, "HSE06, relaxed": -0.15}, "of_which_the_images'_correction_in_r²SCAN_eV": 0.12, "the_hole_as_it_relaxed_in_HSE06_directly,_with_that_method's_lengths_and_spins": {"its_anions": [{"atom": "O", "its_metals_(and_how_many_O_each_has)": "Ga at 1.92 Å (5 O), Zn at 1.96 Å (4 O), Zn at 2.21 Å (5 O)", "spin": 0.43}], "atoms_with_at_least_0.1_of_the_hole's_spin": [{"atom": "O", "its_metals_(and_how_many_O_each_has)": "Zn at 1.91 Å (6 O), Zn at 1.95 Å (5 O), Ga at 1.96 Å (5 O)", "spin": 0.52, "is_the_defect's_own_atom": false}, {"atom": "O", "its_metals_(and_how_many_O_each_has)": "Ga at 1.92 Å (5 O), Zn at 1.96 Å (4 O), Zn at 2.21 Å (5 O)", "spin": 0.43, "from_the_first_Å": 2.21, "is_the_defect's_own_atom": true}], "from_the_chosen_site_Å": 6.0, "from_the_other_charges'_forms_Å": {"0": 8.0, "−2": 2.7}, "film's_change": {"furthest_move": "O by 1.00 Å", "move_over_0.5_Å": "4 O and 1 Zn", "bonds_broken": "4 Zn–O", "bonds_made": "3 Zn–O"}, "formation_energy_eV": {"HSE06, relaxed": -0.17}}}, {"charge": "−2", "starting_structures": "39", "it_is": "an oxide ion", "its_anions": [{"atom": "O", "its_metals_(and_how_many_O_each_has)": "Ga at 1.85 Å (4 O), Zn at 1.91 Å (6 O), Zn at 1.95 Å (5 O)", "Bader_charge_e": -1.29}], "from_the_chosen_site_Å": 7.76, "film's_change": {"furthest_move": "O by 1.25 Å", "move_over_0.5_Å": "2 O and 1 Ga", "bonds_broken": "1 Ga–O and 2 Zn–O", "bonds_made": "4 Zn–O"}, "atoms_within_3.5_Å_xyz": "O 0.00 0.00 0.00; Ga 0.88 -1.49 -0.68; Zn 1.51 1.10 0.39; Zn -0.53 0.60 -1.78; O 1.37 -0.53 -2.21; Ga -1.75 1.97 0.64; O -0.05 2.43 1.33; O 1.60 -2.16 0.98; O -1.80 2.08 -1.18; O 1.83 0.61 2.30; O -0.22 -2.93 -0.79; O -2.79 0.61 1.29; O -1.74 -0.74 -2.51; O -1.23 -1.98 2.40; O 2.13 2.35 -1.13; Ga 2.05 -1.17 2.49; Zn -1.98 -0.11 2.87", "its_own_atoms'_wavenumbers_cm⁻¹": [575, 490, 424], "formation_energy_eV": {"r²SCAN": -1.67, "HSE06": -1.98, "DD-PBE0": -3.08, "HISS": -2.86, "HSE06, relaxed": -2.01}, "of_which_the_images'_correction_in_r²SCAN_eV": 0.49, "to_add_for_a_free_energy_eV": {"against": "0.2 bar of O₂", "100 °C": 0.4}}], "between_the_charges'_forms_in_r²SCAN_Å": {"0 and −1": 8.1, "0 and −2": 6.9, "−1 and −2": 2.8}, "levels_from_the_conduction_edge_eV": {"(0/−2)": {"r²SCAN": -1.22, "HSE06": -1.47, "DD-PBE0": -2.01, "HISS": -1.88, "HSE06, relaxed": -1.48}, "(0/−1)": {"r²SCAN": -1.08, "HSE06": -1.07, "DD-PBE0": -1.55, "HISS": -1.27, "HSE06, relaxed": -1.12}, "(−1/−2)": {"r²SCAN": -1.36, "HSE06": -1.88, "DD-PBE0": -2.48, "HISS": -2.5, "HSE06, relaxed": -1.84}}, "those_levels_over_the_valence_edge_eV": {"(0/−2)": {"r²SCAN": 0.7, "HSE06": 1.69, "DD-PBE0": 2.42, "HISS": 2.21, "HSE06, relaxed": 1.71}, "(0/−1)": {"r²SCAN": 0.84, "HSE06": 2.1, "DD-PBE0": 2.89, "HISS": 2.82, "HSE06, relaxed": 2.07}, "(−1/−2)": {"r²SCAN": 0.56, "HSE06": 1.29, "DD-PBE0": 1.96, "HISS": 1.6, "HSE06, relaxed": 1.35}}, "correlation_energy_U,_the_second_electron's_level_less_the_first's_eV": {"r²SCAN": -0.28, "HSE06": -0.81, "DD-PBE0": -0.93, "HISS": -1.22, "HSE06, relaxed": -0.72}, "stablest_of_these_charges_at_the_conduction_edge,_before_any_hop": {"r²SCAN": "−2", "HSE06": "−2", "DD-PBE0": "−2", "HISS": "−2", "HSE06, relaxed": "−2"}, "those_methods_agree_on_it": true, "note_on_the_runs": "A run of rough relaxations has up to four, with the time of all and the steps of the longest.", "run_times": ["rough r²SCAN relaxations of a search, in our DFT code, 35 runs (162 to 163 atoms): 54 to 2,519 s each on 4 vCPUs (AMD EPYC, Intel Xeon).", "relaxations with a learned potential, and not DFT, 2 runs (163 atoms): 5 s each on one shared H100.", "r²SCAN relaxation and single point, in our DFT code, 5 runs (162 to 163 atoms): 158 to 580 s each on 8 vCPUs (AMD EPYC, Intel Xeon).", "single points in HSE06, DD-PBE0, HISS, with the search for lower states, in our DFT code, 4 runs (162 to 163 atoms): 37 to 136 s each on one H100.", "HSE06 relaxation and single point, in our DFT code, 5 runs (162 to 163 atoms): 21 to 49 s each on one H100.", "r²SCAN force constants by finite differences, in our DFT code, 3 runs (162 to 163 atoms): 168 to 744 s each on 8 vCPUs (AMD EPYC, Intel Xeon).", "the molecule O₂ in each method, in our DFT code (2 atoms): 79 s on one H200.", "single points in r²SCAN, HSE06, DD-PBE0, HISS, with the search for lower states, in our DFT code (162 atoms): 117 s on one H100.", "single points in HSE06, with the search for lower states, in our DFT code (162 atoms): 39 s on one H100."]}